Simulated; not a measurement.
{"formula": "BiAsO3", "space_group": "P2_1/m", "property": "band gap under pressure", "method": {"name": "r²SCAN+rVV10, from cells of slightly less and more volume with the shape and atoms relaxed, at 0 K", "program": "dft", "known_error": "In our tests of r²SCAN on nine mostly stiff crystals without moments, the gap's dE/d ln V was on average 1.0 eV from the measured one and its dE/dP 7 meV per GPa, though a soft crystal's error per GPa can be many times that."}, "notes": ["Its molecules, chains or layers are only weakly bound to one another, so the modulus, and any slope per GPa, is rough.", "The slopes leave out spin–orbit coupling, which can change them.", "The remaining notes are on the crystal's structure and ground state.", "The gap in r²SCAN+rVV10 is typically 20 to 30% too narrow, by our tests.", "With spin–orbit coupling a gap in r²SCAN+rVV10 is usually too narrow, so it needn't be nearer the real one than the gap without."], "caution": "Some of these results are doubtful; see the notes after them.", "values": {"gap_slope_with_pressure_meV_per_GPa": null, "gap_slope_with_log_volume_eV": null, "least_direct_gap_slope_with_log_volume_eV": null, "hydrostatic_bulk_modulus_GPa": 25.1}, "structure": {"cell": {"a": 4.157, "b": 5.631, "c": 6.897, "beta": 93.56}, "sites": [["Bi", "2e", 0.1579, 0.25, 0.3219], ["As", "2e", 0.3938, 0.25, 0.8234], ["O", "2e", 0.138, 0.25, 0.0108], ["O", "4f", 0.2298, 0.0113, 0.6737]], "relaxed_in": "r²SCAN+rVV10", "starting_structure": "a calculated one from the Alexandria database"}, "ground_state": {"method": "r²SCAN+rVV10", "program": "dft", "energy_above_hull_meV_per_atom": 98, "band_gap_eV": 1.9, "band_gap_with_spin_orbit_eV": 1.65, "magnetic_order": "none"}, "notes_on_the_results": {"notes": ["With 2% less and more volume (steps of 0.02 in ln V), and the shape and atoms relaxed, the pressure changes by +0.56 and −0.44 GPa, which is a bulk modulus of 25.1 GPa. Each 1% of volume changes a by 1.00%, b by −0.04% and c by 0.03%, and the angles too.", "The r²SCAN+rVV10 gap changes by −155 meV when squeezed and by +173 meV when stretched. Those make no single slope. The squeezed side alone gives a dE/d ln V of 7.74 eV and the stretched side 8.63, and neither counts as a result.", "The least direct gap changes by −67 meV when squeezed and by +79 meV when stretched. Those make no single slope. The squeezed side alone gives a dE/d ln V of 3.36 eV and the stretched side 3.95, and neither counts as a result.", "The remaining notes are on the crystal's structure and ground state.", "The crystal lies 98 meV per atom above another structure of this formula, one built by analogy with a form of SbAsO₃, in space group P2_1/c."]}, "run_times": {"this_property": ["r²SCAN+rVV10 relaxation in a fixed cell, 7 runs (10 atoms, 240 k-points): from 11 s (3 steps) to 29 s (6 steps) on 16 vCPUs, summing to 2.1 min.", "r²SCAN+rVV10 single point with band energies, 3 runs (10 atoms, 60 k-points, bands at 73 k-points): 13 to 15 s each on 4 vCPUs (Intel Xeon), summing to 41 s.", "Together these used 36 vCPU-minutes."]}}